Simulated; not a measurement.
{"formula": "VHBr4", "space_group": "C2/c", "property": "magnetic ground state among collinear orders", "method": {"name": "r²SCAN+U+rVV10 (U = 1 eV on V)", "program": "dft", "known_error": "On oxides and halides with a U in our tests, it told rightly whether a magnet has a net moment or is an antiferromagnet in 158 of 184, missed measured ordered moments by 0.3 μB on average, and gave an order to 10 of 11 that really have none. Its competing phases and elements may have used any of our builds. Put on one zero, their energies agreed within 0.13 meV per atom in nine of ten, but about one magnetic run in fifty ended in another state."}, "notes": ["The moments are spins alone, and a site's is that within a sphere whose radius is about 0.4 of its atom's shortest bond.", "A label such as Br1 counts that element's sites, in the structure's order.", "In our tests on five chlorides and bromides, the gap in r²SCAN with a U was up to 1.5 eV too narrow."], "caution": "Some of these results are doubtful; see the notes after them.", "structure": {"cell": {"a": 5.945, "b": 17.84, "c": 6.507, "beta": 92.38}, "sites": [["V", "4e", 0, 0.0499, 0.25], ["H", "4e", 0, 0.647, 0.25], ["Br", "8f", 0.238, 0.0488, 0.5889], ["Br", "8f", 0.251, 0.1528, 0.1108]], "relaxed_in": "r²SCAN+U+rVV10 (U = 1 eV on V)", "starting_structure": "a calculated one from the Alexandria database"}, "values": {"magnetic_order": "ferromagnetic", "kind_of_order_is_decided_in_this_method": false, "net_moment_μB_per_formula_unit": 2.0, "magnetisation_T": 0.14, "site_moments_μB": {"V": 1.86, "Br1": -0.03}, "list_of_orders": [{"order": "parallel spins", "energy_meV_per_magnetic_atom": 0}, {"order": "spins opposed in none of the V–V pairs at 3.71 Å, none at 5.94 Å and all at 8.34 Å", "energy_meV_per_magnetic_atom": 0.1}, {"order": "spins opposed in none of the V–V pairs at 3.71 Å, all at 5.94 Å and half at 8.34 Å", "energy_meV_per_magnetic_atom": 0.6}, {"order": "spins opposed in 1/4 of the V–V pairs at 3.71 Å, half at 5.94 Å and half at 8.34 Å", "energy_meV_per_magnetic_atom": 5.1}, {"order": "spins opposed in all of the V–V pairs at 3.71 Å, all at 5.94 Å and half at 8.34 Å", "energy_meV_per_magnetic_atom": 19.8}]}, "ground_state": {"method": "r²SCAN+U+rVV10", "program": "dft", "energy_above_hull_meV_per_atom": 52}, "notes_on_the_results": {"notes": ["By their coarse meshes of k-points, the list's energies can be several meV off.", "The magnetic order is undecided, since the lowest states are too close to rank with confidence. One of them has opposed spins and no net moment, and the values are for another.", "This is the lowest state found from 12 collinear starts. The list's distances and energies, per V, are from rougher runs with fewer k-points, on the structure relaxed from parallel spins. With the full k-points, and relaxed only where that promised a gain, the best other state lies 0.1 meV per V higher. In the rougher runs, an opposed order at +0.6 meV per V has a gap in r²SCAN+U+rVV10 that is 0.10 eV wider than parallel spins'. The list leaves out further states, from +9.6 up.", "The electrons with a U may settle in several states, and this is the lowest that a search found in this cell."]}}